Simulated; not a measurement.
{"formula": "CsNaAgH3", "space_group": "P2_1/m", "property": "spin–orbit splittings at the band edges", "method": {"name": "r²SCAN with spin–orbit coupling", "program": "dft", "known_error": "In our tests on 11 semiconductors with no atom heavier than tellurium, r²SCAN's split-off energies were typically 5% under the measured ones (in Carrier and Wei, arXiv:cond-mat/0403409), while its gaps are usually too narrow, and its spin splittings have had only one test against measurement (Sakano et al., arXiv:1205.3005)."}, "notes": ["The bands, and so the gap, were made self-consistent with spin–orbit coupling, with no atom moved.", "The crystal has an inversion, which with time reversal keeps every level twofold, so no band's spins are split.", "Coordinates of k are in the reciprocal axes of the conventional cell.", "The remaining notes are on the crystal's structure and ground state.", "The gap in r²SCAN is typically 20 to 30% too narrow, by our tests."], "values": {"r²SCAN_gap_without_the_coupling_eV": 2.44, "r²SCAN_gap_with_the_coupling_eV": 2.43, "valence_top_at": "near k = (0, 0.23, 0)", "conduction_bottom_at": "Γ", "valence_spin_splitting_meV": 0, "valence_spin_splitting_coefficient_α_eV_Å": 0, "conduction_spin_splitting_meV": 0, "conduction_spin_splitting_coefficient_α_eV_Å": 0}, "structure": {"cell": {"a": 7.383, "b": 3.887, "c": 9.572, "beta": 115.19}, "sites": [["Cs", "2e", 0.3022, 0.25, 0.2743], ["Na", "2e", 0.1486, 0.25, 0.646], ["Ag", "2e", 0.6594, 0.25, 0.0499], ["H", "2e", 0.4806, 0.25, 0.8611], ["H", "2e", 0.7912, 0.25, 0.5001], ["H", "2e", 0.8811, 0.25, 0.209]], "relaxed_in": "r²SCAN", "starting_structure": "a calculated one from the Alexandria database"}, "ground_state": {"method": "r²SCAN", "program": "dft", "energy_above_hull_meV_per_atom": 67, "magnetic_order": "none"}, "notes_on_the_results": {"notes": ["Without the coupling, neither edge is a threefold level that lies clear of the other bands, so no split-off energy is given."]}, "run_times": {"this_property": ["r²SCAN+SOC single point with band energies (12 atoms, 36 k-points, with a search for the band edges over many further k-points): 11 s on 16 vCPUs (Intel Xeon)."]}}